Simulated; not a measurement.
{"formula": "Y13Sc3", "space_group": "Amm2", "property": "Bader charges", "method": {"name": "r²SCAN, with Bader's analysis of the density", "program": "our DFT code", "known_error": "In our tests on over 100 crystals, our DFT code's and VASP's mean charges of an element differed by 0.01 e in the median, and by about 0.3 e at most, in perchlorates, where our DFT code's match a calculation with all the electrons."}, "notes": ["Sites are numbered by element in the order of the structure's list, and are given only where an element's atoms differ by 0.05 e or more.", "A Bader charge is not an oxidation state: in a salt it's usually smaller, and in an alloy it also counts how the atoms share the space.", "Our own script averages the atoms' charges, and gives any maximum of the density on a bond between two like atoms of a non-metal or metalloid to those atoms.", "Electrons between the atoms, as in an electride, count as an atom's unless the density has a maximum there.", "The remaining notes are on the crystal's structure and ground state.", "r²SCAN can give a metal moments that are too large, or that the real one lacks, and can choose the wrong order."], "caution": "Some of these results are doubtful; see the notes after them.", "structure": {"cell": {"a": 7.168, "b": 11.552, "c": 12.378}, "sites": [["Y", "2a", 0, 0, 0], ["Y", "2a", 0, 0, 0.4947], ["Y", "2b", 0.5, 0, 0.0012], ["Y", "4c", 0.2505, 0, 0.7439], ["Y", "4d", 0, 0.2417, 0.168], ["Y", "4e", 0.5, 0.2465, 0.1642], ["Y", "8f", 0.2529, 0.2461, 0.4146], ["Sc", "2b", 0.5, 0, 0.493], ["Sc", "4c", 0.2558, 0, 0.2524]], "relaxed_in": "r²SCAN", "starting_structure": "a calculated one from the Alexandria database"}, "values": {"mean_charges_e": {"Y": null, "Sc": -0.2}, "charges_of_unlike_sites_e": {"Sc1": -0.11, "Sc2": -0.25}, "mean_basin_volumes_Å3": {"Y": 31.3, "Sc": 30.5}, "electrons_outside_the_atoms_per_formula_unit": null}, "ground_state": {"method": "r²SCAN", "program": "our DFT code", "energy_above_hull_meV_per_atom": 27, "magnetic_order": "ferromagnetic"}, "notes_on_the_results": {"notes": ["The density has maxima away from the nuclei, whose 1.54 electrons per formula unit belong to no atom.", "Some are so faint that a small change of the density could remove them. Y has +0.16 e with them and about +0.05 without, so its charge is not settled.", "The basins leave out 3% of the cell, where the density is under 0.001 electrons per bohr³ or belongs to no atom."]}, "run_times": {"this_property": ["Our DFT code, r²SCAN single point with Bader charges (16 atoms, 180 k-points, spin-polarised): 2.7 min on 16 vCPUs (AMD EPYC)."]}}